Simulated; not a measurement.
{"material": "Sr on Ga₂AsSb(001)", "family": "semiconductors under one contact", "design": {"semiconductor": "Ga2AsSb", "face": "(001)", "contact": "Sr"}, "name": "Sr on Ga₂AsSb(001)", "semiconductor": "Ga2AsSb", "semiconductor_face": "(001)", "contact": "Sr", "contact_structure": "fcc", "contact_space_group": "Fm-3m", "spin": "none, so any magnetic order is left out", "terminating_element": null, "segregated_element": null, "method": "Periodic cells of alternating semiconductor and contact, each with two interfaces and its own orientation of the contact, which takes the strain. The learned potential PET-MAD chose each cell's endings and arrangement. Our DFT code then relaxed all but the semiconductor's middle in r²SCAN (PAW, 480 eV). A barrier joins r²SCAN's Fermi level to the bulk's HSE06 band edges through the electrostatic potential in that middle, with spin–orbit coupling in the valence edge. It and the interface energy are means of the cell's two interfaces. The interface energy is against the bulk semiconductor and the strained contact, whose strain energy is the learned potential's, at the chemical potentials given, which are in the middle of any range that is left free, and against the pure element for any added atoms. That with no reservoir has each cell at the potentials that favour it least, of those that the two crystals allow with the difference between the two mixed elements held as given. A relaxation has settled once its forces are under 0.12 eV/Å and the next step promises under 0.03 eV, or once they are under 0.35 eV/Å and two steps have gained under 0.03 eV.", "check_against_measurements": {"summary": "The calculated electron barriers were compared with 84 published values, for cleanly laid metals and a few silicides on 16 semiconductors, and their difference between two semiconductors under one contact was 0.42 eV off (root mean square), or 0.38 eV without two partly finished cases. Diamond, SiC, GaN and ZnO were then set aside, as their barriers had been 0.6 to 1.2 eV off in separate checks of changing the contact, and on the other eleven it was 0.30 eV off, against 0.58 eV for predicting none, with barriers that were 0.16 eV too low on average, and nearly 0.4 eV on ZnS, ZnTe and CdTe. The difference between two contacts on one III–V crystal was worse than predicting none, and so was that between two nitrides or other such compounds on Si or Ge. On Ge, counting a later comparison, six of the seven contacts that were calculated under 0.35 eV measure 0.49 to 0.60. The ordered alloys, InAs, GaSb, AlSb, AlP, BP, BAs, BeTe, CdSe, the polar faces of CdS, compound contacts on any of these but Si and Ge, hole barriers, interface energies and the effect of changing the face are unchecked.", "properties": {"electron barrier": {"bar": "missed, with an error in a change of 0.42 eV, against a bar of 0.40 and 1.50 for predicting no change, once two partly finished cases are counted", "least_change_taken_as_resolved": "0.45 eV"}}, "failed": {"a barrier's change between two contacts on one III–V crystal": "an error in a change of 0.22 eV, against a bar of 0.40 and 0.17 for predicting no change", "a barrier's change between two nitrides or other such compounds on Si or Ge": "an error in a change of 0.36 eV, against a bar of 0.40 and 0.26 for predicting no change"}}, "notes": ["arsenic's chemical potential is against its layers as r²SCAN relaxed them, which lie much further apart than in grey arsenic", "every interface is clean and at 0 K; the search lets the outer 3 to 4 Å of each crystal mix, which for a reactive metal can take up most or all of the contact, as that may be only 11 Å thick", "the search is short and can miss the lowest arrangement, and the barriers have no image lowering or band bending", "the k-mesh is shifted to leave out the zone's centre, so states at a band's very edge aren't sampled; a negative barrier means that the Fermi level lies in the band, and its size is rough", "VASP supplied the band edges' small steps from the k-mesh to the true extrema, and the spin–orbit shift", "the two mixed elements' chemical potentials differ as the energies of formation of GaAs and GaSb do, or as nearly as the contact allows", "Ga₂AsSb is an ordered crystal, which stands for the alloy with equal parts", "a parent compound's calculated gap is 0.2 to 0.4 eV too narrow, so this crystal's is probably narrower than the real alloy's"], "caution": "Some of these results are doubtful; see the notes after them.", "electron_barrier_eV": -0.17, "hole_barrier_eV": 0.59, "hse06_band_gap_eV": 0.41, "interface_energy_J_per_m2": -2.66, "interface_energy_with_no_reservoir_J_per_m2": -2.53, "values_are": "means over the cells", "cells_without_a_result": 0, "barrier_standard_error_eV": 0.1, "barrier_standard_error_is": "from the 0.14 eV by which such a contact's cells usually scatter", "chemical_potentials_against_the_elements_eV": {"Ga": -0.2, "As": -0.63, "Sb": -0.2, "Sr": 0.0}, "cells": [{"contact_face": "(100)", "contact_strains_percent": [-3.2, -3.2], "area_angstrom2": 69.7, "formula": "As21Ga32Sb17Sr21", "electron_barrier_eV": -0.16, "hole_barrier_eV": 0.57, "interface_energy_J_per_m2": -2.74, "k_mesh": [4, 4, 1], "largest_force_eV_per_angstrom": 0.098, "relaxation_settled": true, "thickest_mixed_layer_angstrom": 5.4, "contact_atoms": 21, "contact_atoms_over_3.6_angstrom_from_the_semiconductors": 0, "structure_from_the_learned_potential": {"lattice_angstrom": [[8.351, 0.0, 0.0], [0.0, 8.351, 0.0], [-4.132, -1.23, 39.114]], "species": ["Sb", "As", "As", "Sr", "As", "As", "Sr", "Sr", "Sr", "Ga", "Ga", "Ga", "Ga", "Sb", "Sb", "Sb", "Sb", "Ga", "Ga", "Ga", "Ga", "As", "As", "As", "As", "Ga", "Ga", "Ga", "Ga", "Sb", "Sb", "Sb", "Sb", "Ga", "Ga", "Ga", "Ga", "As", "As", "As", "As", "Ga", "Ga", "Ga", "Ga", "Sb", "Sb", "Sb", "Sb", "Ga", "Ga", "Ga", "Ga", "As", "As", "As", "As", "Ga", "Ga", "Ga", "Ga", "Sb", "Sb", "Sb", "Sb", "Sr", "Ga", "Ga", "Ga", "Ga", "As", "As", "Sr", "Sr", "Sr", "Sr", "As", "As", "As", "Sr", "Sr", "Sr", "Sr", "Sr", "Sr", "Sr", "Sr", "Sr", "Sr", "Sr", "Sr"], "cartesian_positions_angstrom": [[5.256, 4.301, -18.16], [1.545, 0.481, -16.806], [2.126, 5.718, -14.296], [0.149, 0.07, -13.954], [6.116, 2.235, -14.189], [6.275, 6.263, -14.211], [4.134, 8.332, -13.611], [4.342, 4.295, -12.691], [8.261, 4.187, -12.917], [2.086, 1.604, -12.061], [2.05, 7.085, -11.79], [6.345, 7.122, -11.816], [6.281, 1.343, -11.77], [4.197, 6.4, -10.288], [4.126, 1.986, -10.299], [0.055, 2.01, -10.32], [0.005, 6.295, -10.295], [4.178, 4.177, -8.729], [0.002, 4.138, -8.688], [4.172, 8.374, -8.557], [0.014, -0.008, -8.624], [6.28, 8.362, -7.26], [6.258, 4.179, -7.331], [2.079, 0.002, -7.247], [2.097, 4.184, -7.33], [6.264, 6.262, -5.901], [6.264, 2.104, -5.897], [2.087, 6.256, -5.894], [2.088, 2.107, -5.897], [8.351, 6.264, -4.326], [0.0, 2.088, -4.326], [4.176, 6.264, -4.326], [4.176, 2.088, -4.326], [0.0, 0.0, -2.748], [0.0, 4.176, -2.748], [4.176, 0.0, -2.748], [4.176, 4.176, -2.748], [6.264, 8.351, -1.374], [6.264, 4.176, -1.374], [2.088, 0.0, -1.374], [2.088, 4.176, -1.374], [6.264, 6.264, 0.0], [6.264, 2.088, 0.0], [2.088, 6.264, 0.0], [2.088, 2.088, 0.0], [8.351, 6.264, 1.579], [0.0, 2.088, 1.579], [4.176, 6.264, 1.579], [4.176, 2.088, 1.579], [0.0, 0.0, 3.158], [0.0, 4.176, 3.158], [4.176, 0.0, 3.158], [4.176, 4.176, 3.158], [6.264, 8.351, 4.531], [6.264, 4.176, 4.531], [2.088, 0.0, 4.531], [2.088, 4.176, 4.531], [6.258, 6.257, 5.884], [6.262, 2.096, 5.874], [2.093, 6.281, 5.926], [2.093, 2.072, 5.922], [4.224, 6.35, 7.538], [8.3, 6.345, 7.524], [4.23, 1.989, 7.526], [8.299, 1.996, 7.516], [2.099, 0.005, 9.123], [4.217, 4.164, 8.981], [8.307, 4.167, 8.981], [7.488, -0.005, 9.249], [5.062, -0.001, 9.3], [6.256, 4.162, 10.476], [2.07, 4.157, 10.59], [8.248, 2.027, 11.667], [4.227, 2.085, 11.74], [4.233, 6.257, 11.706], [8.263, 6.304, 11.655], [2.08, -0.012, 12.798], [6.3, 6.255, 14.199], [6.278, 2.099, 14.249], [4.523, 4.22, 15.604], [4.274, -0.029, 15.079], [8.28, 4.156, 15.234], [8.283, -0.012, 15.168], [2.361, 1.65, 18.343], [1.737, 5.692, 18.75], [6.715, 2.803, 19.055], [5.79, 7.084, 19.236], [7.298, 1.721, 23.216], [8.106, 5.535, 22.483], [2.967, 0.502, 22.037], [4.029, 4.693, 22.444]]}, "structure_relaxed_in_r2scan": {"lattice_angstrom": [[8.351, 0.0, 0.0], [0.0, 8.351, 0.0], [-4.546, -1.175, 39.459]], "species": ["Sb", "As", "As", "Sr", "As", "As", "Sr", "Sr", "Sr", "Ga", "Ga", "Ga", "Ga", "Sb", "Sb", "Sb", "Sb", "Ga", "Ga", "Ga", "Ga", "As", "As", "As", "As", "Ga", "Ga", "Ga", "Ga", "Sb", "Sb", "Sb", "Sb", "Ga", "Ga", "Ga", "Ga", "As", "As", "As", "As", "Ga", "Ga", "Ga", "Ga", "Sb", "Sb", "Sb", "Sb", "Ga", "Ga", "Ga", "Ga", "As", "As", "As", "As", "Ga", "Ga", "Ga", "Ga", "Sb", "Sb", "Sb", "Sb", "Sr", "Ga", "Ga", "Ga", "Ga", "As", "As", "Sr", "Sr", "Sr", "Sr", "As", "As", "As", "Sr", "Sr", "Sr", "Sr", "Sr", "Sr", "Sr", "Sr", "Sr", "Sr", "Sr", "Sr"], "cartesian_positions_angstrom": [[5.908, 4.385, -18.518], [1.986, 0.055, -16.563], [1.952, 4.201, -15.73], [0.124, 0.062, -13.842], [6.209, 2.212, -14.215], [6.211, 6.242, -14.198], [4.016, 8.418, -13.674], [4.019, 4.218, -13.098], [8.4, 4.216, -13.179], [2.033, 1.604, -11.9], [2.036, 6.834, -11.915], [6.256, 7.062, -11.775], [6.255, 1.366, -11.779], [4.118, 6.374, -10.302], [4.12, 2.038, -10.297], [-0.003, 2.057, -10.276], [0.002, 6.354, -10.284], [4.189, 4.205, -8.752], [-0.049, 4.205, -8.722], [4.185, 8.377, -8.6], [-0.039, 0.023, -8.605], [6.252, 8.367, -7.216], [6.244, 4.195, -7.31], [2.075, 0.019, -7.272], [2.079, 4.194, -7.356], [6.26, 6.263, -5.895], [6.261, 2.118, -5.896], [2.086, 6.264, -5.922], [2.086, 2.119, -5.921], [8.351, 6.264, -4.326], [0.0, 2.088, -4.326], [4.176, 6.264, -4.326], [4.176, 2.088, -4.326], [0.0, 0.0, -2.748], [0.0, 4.176, -2.748], [4.176, 0.0, -2.748], [4.176, 4.176, -2.748], [6.264, 8.351, -1.374], [6.264, 4.176, -1.374], [2.088, 0.0, -1.374], [2.088, 4.176, -1.374], [6.264, 6.264, 0.0], [6.264, 2.088, 0.0], [2.088, 6.264, 0.0], [2.088, 2.088, 0.0], [8.351, 6.264, 1.579], [0.0, 2.088, 1.579], [4.176, 6.264, 1.579], [4.176, 2.088, 1.579], [0.0, 0.0, 3.158], [0.0, 4.176, 3.158], [4.176, 0.0, 3.158], [4.176, 4.176, 3.158], [6.264, 8.351, 4.531], [6.264, 4.176, 4.531], [2.088, 0.0, 4.531], [2.088, 4.176, 4.531], [6.256, 6.253, 5.906], [6.258, 2.099, 5.862], [2.092, 6.282, 5.945], [2.09, 2.07, 5.93], [4.212, 6.372, 7.553], [8.31, 6.358, 7.536], [4.233, 1.989, 7.504], [8.29, 1.993, 7.494], [2.092, 0.109, 9.289], [4.183, 4.157, 8.972], [8.302, 4.155, 8.971], [7.472, 0.013, 9.219], [5.064, 0.027, 9.271], [6.24, 4.142, 10.451], [2.057, 4.104, 10.541], [8.211, 2.017, 11.75], [4.232, 2.086, 11.826], [4.23, 6.26, 11.73], [8.244, 6.295, 11.675], [2.066, -0.026, 12.733], [6.284, 6.244, 14.161], [6.27, 2.098, 14.271], [4.572, 4.224, 15.689], [4.244, -0.048, 15.116], [8.281, 4.166, 15.298], [8.281, -0.037, 15.218], [2.365, 1.432, 18.517], [1.865, 5.651, 18.773], [6.793, 2.86, 19.146], [5.924, 7.12, 19.678], [7.895, 1.103, 22.773], [7.864, 5.026, 22.866], [3.694, 1.101, 22.51], [3.697, 4.978, 22.607]]}}, {"contact_face": "(100)", "contact_strains_percent": [-3.2, -3.2], "area_angstrom2": 87.2, "formula": "As25Ga40Sb21Sr26", "electron_barrier_eV": -0.19, "hole_barrier_eV": 0.6, "interface_energy_J_per_m2": -2.57, "rough_electron_barriers_at_the_semiconductors_upper_and_lower_faces_from_the_field_in_its_middle_eV": [-0.07, -0.32], "k_mesh": [4, 4, 1], "largest_force_eV_per_angstrom": 0.042, "relaxation_settled": true, "thickest_mixed_layer_angstrom": 6.8, "contact_atoms": 26, "contact_atoms_over_3.6_angstrom_from_the_semiconductors": 0, "structure_from_the_learned_potential": {"lattice_angstrom": [[4.176, 8.351, 0.0], [-8.351, 4.176, 0.0], [-4.499, 1.284, 37.675]], "species": ["As", "As", "As", "As", "Sb", "Sr", "Sr", "Sr", "Sr", "Sr", "Ga", "Ga", "Ga", "Ga", "Ga", "Sb", "Sr", "Sb", "Sb", "Sb", "Sb", "Ga", "Ga", "Ga", "Ga", "Ga", "As", "As", "As", "As", "As", "Ga", "Ga", "Ga", "Ga", "Ga", "Sb", "Sb", "Sb", "Sb", "Sb", "Ga", "Ga", "Ga", "Ga", "Ga", "As", "As", "As", "As", "As", "Ga", "Ga", "Ga", "Ga", "Ga", "Sb", "Sb", "Sb", "Sb", "Sb", "Ga", "Ga", "Ga", "Ga", "Ga", "As", "As", "As", "As", "As", "Ga", "Ga", "Ga", "Ga", "Ga", "Sb", "Sb", "Sb", "Sb", "Sb", "Ga", "Ga", "Ga", "Ga", "Ga", "Sr", "Sr", "Sr", "Sr", "Sr", "As", "As", "As", "As", "Sr", "Sr", "Sr", "Sr", "Sr", "As", "As", "Sr", "Sr", "Sr", "Sr", "Sr", "Sr", "Sr", "Sr", "Sr", "Sr"], "cartesian_positions_angstrom": [[0.909, 4.087, -17.318], [-5.093, 4.585, -17.159], [-4.261, 10.618, -16.134], [-1.737, 6.984, -15.529], [-2.355, 1.956, -14.709], [-0.016, 4.323, -14.146], [-4.332, 4.653, -14.036], [-3.84, 8.448, -13.573], [3.892, 8.073, -13.376], [-0.052, 8.108, -12.952], [-1.953, 10.455, -12.324], [-2.062, 5.742, -12.045], [-6.273, 7.083, -12.144], [2.015, 5.661, -12.093], [-2.284, 3.064, -12.006], [-0.198, 2.29, -10.537], [-6.285, 4.432, -10.436], [-4.218, 10.36, -10.476], [0.018, 10.413, -10.386], [-4.012, 6.471, -10.372], [0.011, 6.112, -10.309], [-0.037, 8.288, -8.75], [3.876, 8.366, -8.747], [-3.982, 4.241, -8.638], [0.027, 4.13, -8.638], [-4.108, 8.444, -8.649], [-6.298, 4.194, -7.348], [2.128, 4.145, -7.318], [1.969, 8.331, -7.27], [-2.012, 4.174, -7.227], [-2.056, 8.392, -7.289], [-2.083, 10.479, -5.912], [-6.258, 6.248, -5.912], [2.084, 6.219, -5.901], [-2.094, 2.072, -5.878], [-2.085, 6.304, -5.888], [-4.176, 2.088, -4.326], [-4.176, 6.264, -4.326], [-4.176, 10.439, -4.326], [0.0, 2.088, -4.326], [0.0, 6.264, -4.326], [-4.176, 4.176, -2.748], [-4.176, 8.351, -2.748], [0.0, 0.0, -2.748], [0.0, 4.176, -2.748], [0.0, 8.351, -2.748], [-6.264, 4.176, -1.374], [2.088, 4.176, -1.374], [2.088, 8.351, -1.374], [-2.088, 4.176, -1.374], [-2.088, 8.351, -1.374], [-2.088, 10.439, 0.0], [-6.264, 6.264, 0.0], [2.088, 6.264, 0.0], [-2.088, 2.088, 0.0], [-2.088, 6.264, 0.0], [-4.176, 2.088, 1.579], [-4.176, 6.264, 1.579], [-4.176, 10.439, 1.579], [0.0, 2.088, 1.579], [0.0, 6.264, 1.579], [-4.176, 4.176, 3.158], [-4.176, 8.351, 3.158], [0.0, 0.0, 3.158], [0.0, 4.176, 3.158], [0.0, 8.351, 3.158], [-6.264, 4.176, 4.531], [2.088, 4.176, 4.531], [2.088, 8.351, 4.531], [-2.088, 4.176, 4.531], [-2.088, 8.351, 4.531], [-2.062, 10.456, 5.879], [-6.362, 6.251, 5.928], [2.052, 6.253, 5.853], [-2.166, 2.086, 5.936], [-2.005, 6.269, 5.874], [-4.2, 10.69, 7.396], [0.047, 6.119, 7.609], [-4.114, 6.08, 7.448], [-0.129, 2.024, 7.616], [-0.046, 10.412, 7.715], [1.068, 8.287, 8.88], [-4.098, 8.449, 8.563], [-3.2, 4.067, 9.193], [-0.531, 4.027, 9.379], [3.745, 8.296, 9.399], [-6.162, 6.192, 10.031], [-1.955, 6.625, 10.312], [1.735, 5.959, 11.031], [-2.08, 10.631, 10.835], [-2.096, 1.879, 11.371], [-4.225, 8.44, 10.886], [-4.07, 4.395, 11.657], [-0.258, 8.071, 12.428], [-6.413, 8.719, 13.946], [2.24, 7.525, 14.52], [-4.343, 2.322, 14.244], [-6.796, 5.699, 14.046], [-0.97, 5.051, 13.888], [-3.416, 8.237, 13.795], [-1.37, 2.156, 14.46], [-3.095, 11.112, 14.452], [-1.298, 1.919, 17.488], [-3.683, 5.302, 17.412], [-6.262, 8.626, 16.981], [-0.407, 7.755, 18.3], [-2.925, 11.058, 17.395], [-0.638, 4.69, 20.552], [-3.353, 8.306, 20.942], [2.548, 7.147, 21.252], [-4.139, 2.418, 20.788], [-6.597, 5.752, 20.359]]}, "structure_relaxed_in_r2scan": {"lattice_angstrom": [[4.176, 8.351, 0.0], [-8.351, 4.176, 0.0], [-4.575, 1.333, 37.739]], "species": ["As", "As", "As", "As", "Sb", "Sr", "Sr", "Sr", "Sr", "Sr", "Ga", "Ga", "Ga", "Ga", "Ga", "Sb", "Sr", "Sb", "Sb", "Sb", "Sb", "Ga", "Ga", "Ga", "Ga", "Ga", "As", "As", "As", "As", "As", "Ga", "Ga", "Ga", "Ga", "Ga", "Sb", "Sb", "Sb", "Sb", "Sb", "Ga", "Ga", "Ga", "Ga", "Ga", "As", "As", "As", "As", "As", "Ga", "Ga", "Ga", "Ga", "Ga", "Sb", "Sb", "Sb", "Sb", "Sb", "Ga", "Ga", "Ga", "Ga", "Ga", "As", "As", "As", "As", "As", "Ga", "Ga", "Ga", "Ga", "Ga", "Sb", "Sb", "Sb", "Sb", "Sb", "Ga", "Ga", "Ga", "Ga", "Ga", "Sr", "Sr", "Sr", "Sr", "Sr", "As", "As", "As", "As", "Sr", "Sr", "Sr", "Sr", "Sr", "As", "As", "Sr", "Sr", "Sr", "Sr", "Sr", "Sr", "Sr", "Sr", "Sr", "Sr"], "cartesian_positions_angstrom": [[0.872, 4.039, -17.224], [-5.111, 4.622, -17.111], [-4.266, 10.589, -16.174], [-1.752, 6.984, -15.584], [-2.36, 1.94, -14.73], [-0.005, 4.319, -14.196], [-4.312, 4.672, -14.061], [-3.871, 8.442, -13.677], [3.911, 8.041, -13.454], [-0.084, 8.088, -13.041], [-2.0, 10.424, -12.257], [-2.068, 5.779, -11.991], [-6.268, 7.111, -12.057], [1.995, 5.667, -12.029], [-2.271, 3.081, -12.011], [-0.2, 2.292, -10.521], [-6.281, 4.434, -10.452], [-4.224, 10.357, -10.466], [0.019, 10.404, -10.404], [-3.996, 6.448, -10.319], [0.004, 6.177, -10.27], [-0.024, 8.335, -8.727], [3.855, 8.36, -8.749], [-3.986, 4.214, -8.616], [0.024, 4.151, -8.648], [-4.098, 8.448, -8.645], [-6.299, 4.189, -7.345], [2.128, 4.142, -7.318], [1.964, 8.336, -7.234], [-2.0, 4.182, -7.211], [-2.054, 8.398, -7.279], [-2.083, 10.485, -5.919], [-6.257, 6.243, -5.923], [2.082, 6.206, -5.905], [-2.093, 2.08, -5.876], [-2.084, 6.311, -5.892], [-4.176, 2.088, -4.326], [-4.176, 6.264, -4.326], [-4.176, 10.439, -4.326], [0.0, 2.088, -4.326], [0.0, 6.264, -4.326], [-4.176, 4.176, -2.748], [-4.176, 8.351, -2.748], [0.0, 0.0, -2.748], [0.0, 4.176, -2.748], [0.0, 8.351, -2.748], [-6.264, 4.176, -1.374], [2.088, 4.176, -1.374], [2.088, 8.351, -1.374], [-2.088, 4.176, -1.374], [-2.088, 8.351, -1.374], [-2.088, 10.439, 0.0], [-6.264, 6.264, 0.0], [2.088, 6.264, 0.0], [-2.088, 2.088, 0.0], [-2.088, 6.264, 0.0], [-4.176, 2.088, 1.579], [-4.176, 6.264, 1.579], [-4.176, 10.439, 1.579], [0.0, 2.088, 1.579], [0.0, 6.264, 1.579], [-4.176, 4.176, 3.158], [-4.176, 8.351, 3.158], [0.0, 0.0, 3.158], [0.0, 4.176, 3.158], [0.0, 8.351, 3.158], [-6.264, 4.176, 4.531], [2.088, 4.176, 4.531], [2.088, 8.351, 4.531], [-2.088, 4.176, 4.531], [-2.088, 8.351, 4.531], [-2.027, 10.46, 5.911], [-6.34, 6.249, 5.928], [2.066, 6.246, 5.876], [-2.132, 2.09, 5.906], [-1.977, 6.274, 5.88], [-4.178, 10.713, 7.398], [0.056, 6.216, 7.57], [-4.103, 6.109, 7.447], [-0.091, 2.01, 7.566], [0.036, 10.399, 7.611], [0.683, 8.34, 9.17], [-4.08, 8.471, 8.581], [-3.201, 4.063, 9.133], [-0.486, 4.064, 9.241], [3.67, 8.322, 9.335], [-6.144, 6.189, 10.113], [-1.918, 6.624, 10.425], [1.7, 6.028, 11.099], [-2.11, 10.647, 11.088], [-2.154, 1.799, 11.43], [-4.231, 8.472, 10.906], [-4.003, 4.364, 11.627], [-0.378, 7.91, 12.842], [-6.419, 8.661, 13.962], [2.259, 7.439, 14.586], [-4.334, 2.236, 14.422], [-6.785, 5.673, 14.17], [-1.014, 4.982, 13.999], [-3.428, 8.166, 13.853], [-1.365, 2.051, 14.499], [-3.081, 11.095, 14.237], [-1.35, 1.913, 17.544], [-3.732, 5.276, 17.543], [-6.392, 8.526, 17.008], [-0.423, 7.785, 18.228], [-3.001, 11.075, 17.248], [-0.727, 4.746, 20.545], [-3.437, 8.324, 20.918], [2.488, 7.202, 21.236], [-4.253, 2.418, 20.735], [-6.702, 5.74, 20.389]]}}], "notes_on_the_results": {"notes": ["in cells 1 and 2 the two interfaces together are rich in the semiconductor's anions, as the search could choose among a face's endings and add atoms; a real contact with fewer to draw on could have another barrier", "in cells 1 and 2 none of the contact's atoms is clear of the semiconductor's, so the Fermi level is the reacted layer's, which needn't be a metal", "at electron barriers under 0.19 eV the Fermi level is inside r²SCAN's own conduction band, whose electrons may hold the barrier up", "in all of its cells the two crystals have mixed, so the interface isn't abrupt: the barrier there is that of the mixed layer found, and not of the contact's own crystal and face, and the interface energy includes the heat of that reaction, as far as this thin cell and short search let it go", "the search could add or remove atoms at the chemical potentials given, as if from a reservoir, and the interface energy includes what that gained; had the two crystals been their only source, with pure elements left over or the alloy's proportions shifted, the same cells would give −2.53 J/m², or less if those elements reacted in turn", "along (001) this ordered alloy is a stack of pure planes, and the search tried only three of each face's four endings, so which parent compound's layer meets the contact, and a surplus of up to a plane, may come from that limit or from only a slight preference"]}, "run_times": ["structure search with the learned potential PET-MAD, 2 runs (91 to 112 atoms): 367 to 465 s each on 16 vCPUs (AMD EPYC).", "r²SCAN relaxation in our DFT code, 2 runs (91 to 112 atoms): 170 to 191 s each on 16 vCPUs (AMD EPYC).", "r²SCAN single point in our DFT code (91 atoms): 371 s on 16 vCPUs (AMD EPYC).", "r²SCAN single point in our DFT code (112 atoms): 115 s on 60 vCPUs (Intel Xeon)."]}